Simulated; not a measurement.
{"subject": "A step of wet etching: the In–O bond of In(OH)F(H₂O)–OIn(OH)₂(H₂O), attacked in water by H₂O₂, keeping its O–O bond, with 3 further water molecules", "context": "The cluster is a free molecule that stands for one site of In₂O₃, with no lattice to hold it. A metal starts with at most four neighbours here, fewer than it has in many solids, and so may react far more easily than its film. Its levels include its uptake of water, which is taken to be fast, so they aren't like for like with a nonmetal's. It can take up only the case's own few waters, which it shares with any second metal, so it may still have too few. The etchant is met in peroxide baths. Clusters and etchants are crossed systematically, so this needn't be a workable etch, and one step's rate isn't a film's etch rate.", "cluster_smiles": "[OH][In]([OH])(<-[OH2])[O:2][In:1]([OH])(<-[OH2])[F]", "etchant_smiles": "[OH:3]O", "numbered_atoms": "1 is the centre, 2 leaves it, and 3 or an atom like it attacks. Protons on N, O, S and halogens are free to move, so the names are of the starting forms.", "total_charge": 0, "method": {"search": "A learned potential (OrbMol-v2), with a correction for the solvent that we fitted to DFT, searched at random for the complexes, intermediates and saddles, with protons passing directly or by way of the other molecules. It kept only paths on which the named etchant breaks the named bond, though a water may bind the centre too, and which leave the cluster's other bonds whole. So an attack by another of the molecules, on another bond or on a capping group may be faster. It also left out structures with a further bridge to a metal, which can be much lower. Most of that search ran on a quicker network that we taught to copy the potential, which then refined the lowest. A second search tried more of the waters on each metal, and other ways of sharing them and their protons, at the minima and saddles of the likelier paths, and a third did so again at those that then seemed to decide the barrier. DFT converged those that seemed clearly lower, and ωB97M-V chose among them. B3LYP-D4 binds each of a metal's ligands about 10 kJ/mol more weakly than ωB97M-V. That, and its liking for H₃O⁺, were then allowed for in choosing those forms, the paths and the side wells. All structures are closed shells, so no path by way of radicals, or of the solid's own electrons and holes, was searched.", "structures_and_vibrations": "B3LYP-D4 in PySCF, in a C-PCM continuum of water with SMD's radii (but at least 2 Å for metals), then converged the lowest candidates, followed each saddle downhill to both its ends by relaxations in short steps, and gave the vibrations, by differences of its forces. Its basis is def2-SVP on H to F, and def2-TZVP on heavier atoms without the main groups' f functions, with diffuse functions on N, chalcogens and halogens. Every structure, vibration and energy here is from DFT or beyond. ", "energies": "Final energies are single points by PySCF, in the def2-TZVPD basis with density fitting, in SMD's continuum of water at 25 °C, with SMD18's radii for Br and I and at least 2 Å for each metal. Elements past Kr have def2's scalar-relativistic core potentials, and there is no other relativity, no spin–orbit coupling and no counterpoise correction. The second continuum is C-PCM, with 1.2 times the van der Waals radii (1.32 Å for H, and at least 2.4 Å for metals) and no surface tensions. The values in a vacuum are on the same structures. There most ions with two or more negative charges don't bind their last electrons, which only the basis holds in. CCSD(T) is a composite estimate of its basis limit in a vacuum, with ωB97M-V's solvation energy added: Hartree–Fock in quadruple zeta, MP2's correlation extrapolated from triple and quadruple zeta (both by PySCF), and Psi4's DLPNO-CCSD(T) less its local MP2 in triple zeta, with its normal cut-offs, but for a tight one on pairs and looser ones on triples. The bases are jun-cc-pV(n+d)Z for H, B to F and Al to Cl, cc-pwCVnZ for the d block, and aug-cc-pwCVnZ less its highest diffuse shell for the heavier p block, with core potentials from Cu on. The d block's outer cores and the heavier p block's d shells are correlated, and other cores are frozen. On 14 small reactions of ours, the local approximation was 0.014 eV (0.6% of their mean size) from canonical CCSD(T) on average, and at most 0.04 eV (3%), and bound every complex a little too weakly.", "charges_and_bond_orders": "Charges, Wiberg's bond orders (both in intrinsic atomic orbitals) and frontier levels are ωB97M-V's in SMD. Atoms are numbered by their lines in that point's own structure, and angles are in degrees.", "free_energies": "A free energy adds to each method's energy the zero-point and thermal terms of a rigid rotor and harmonic oscillator, with Grimme's free-rotor entropy for soft modes, at 1 mol/L. Each state is the lowest arrangement that was found for it, with no symmetry number or entropy of conformers, so values are for one bond. Changes of conformer and of hydrogen bonds, the moves of protons away from an intermediate's centre or within the reactants' and products' complexes, and a metal's uptake of water are all taken to be fast.", "barriers_and_rates": "The barrier is the largest rise in free energy along the path, from the separate reactants, their complex, or any intermediate that is reached before that rise's top. B3LYP-D4, with estimated thermal terms, judges which minima off the path are so reached. But where such a minimum seemed deep enough to raise the barrier, and its way in lay within about 30 kJ/mol of that top, ωB97M-V at 25 °C settles it for all methods. Every method's barrier is along the path that is lowest by ωB97M-V, which needn't be its own lowest. Rates are Eyring's, with no tunnelling or recrossing. The continuum is that of pure water at 25 °C at every temperature, which is a rough stand-in for a hot or concentrated bath, and its own entropy is counted in the energy. Bringing molecules together costs a gas's entropy here, so a barrier from the separate reactants probably grows too fast with temperature, by roughly 15 kJ/mol in 100 K, and these rates give no reliable activation energy."}, "known_errors": "These calculations missed their check against measurements, in every method. On 31 measured rates of molecules in water, ωB97M-V's barriers are 13 kJ/mol (17%) off on average, which is over a hundredfold in rate. It orders 49 of 53 clearly different pairs of molecules' rates rightly, but its differences are about as far off as the measured ones are large. Against 19 etch rates of Si, Ge and their compounds, each taken as one site's barrier, it's 27 kJ/mol (30%) off, and orders only 16 of 21 clear pairs rightly, so it doesn't predict selectivities. Its 22 activation energies are 30 kJ/mol (51%) too low on average. No molecule tested an oxidation, fluoride's attack on Si, or any bond of Si or Ge but Si–O, and nothing tested HfO₂, ZrO₂, a low-k film or any III–V compound but AlN. For metals, ωB97M-V's barriers are 15 kJ/mol (29%) too low on average for eight exchanges on dissolved Al and Ga. Against nine etch rates of metals' oxides they are 44 (54%) too low, and order only 8 of 14 clear pairs rightly. In our own tests, three new searches in place of the one, with an earlier and less thorough way of following them up, moved 102 barriers by 4 kJ/mol (6%) on average, 13 of them by over 10, and by at most 26. Converging and vibrating the structures again in a triple-zeta basis on every atom moved 21 smaller cases' barriers by 1.2 kJ/mol (1.4%) on average, and by at most 4. The forces leave out the grid's response. Adding it, on a finer grid, moved 34 structures' free energies by 0.3 kJ/mol on average (0.4% of a typical barrier), and by at most 3.", "separate_reactants": {"about": "The zero of every level is the cluster alone at 1 mol/L, and the etchant together with its waters at 1 mol/L, each in the continuum. The cluster's form has OH(In) and OH(In)(In) in place of the named form's O(In)(In) and OH₂(In), since none was found that is clearly lower by ωB97M-V. Its metal has taken up no more water there, so the other levels include any that it then binds.", "cluster": {"centre": "In6", "centre's_charge": 1.7, "centre's_neighbours": [{"atoms": "In6–O5", "group": "OH(In), which leaves", "length_ang": 2.131, "bond_order": 0.41, "charge": -0.91, "hydrogen_bonds_accepted": 0}, {"atoms": "In6–O7", "group": "OH", "length_ang": 2.029, "bond_order": 0.66, "charge": -0.97, "hydrogen_bonds_accepted": 0, "angle_from_the_leaving_atom": 116}, {"atoms": "In6–O8", "group": "OH", "length_ang": 2.073, "bond_order": 0.52, "charge": -0.91, "hydrogen_bonds_accepted": 1, "angle_from_the_leaving_atom": 98}, {"atoms": "In6–F9", "group": "F", "length_ang": 2.057, "bond_order": 0.43, "charge": -0.69, "hydrogen_bonds_accepted": 1, "angle_from_the_leaving_atom": 95}], "highest_filled_eV": -10.816, "lowest_empty_eV": -0.201, "imaginary_modes_counted_as_real_per_cm": ["39i"]}, "etchant_with_its_waters": {"molecules": "H₂O₂ + 3 H₂O", "highest_filled_eV": -10.452}}, "mechanism": "binding first: the metal takes a new group, beside its waters or in place of one, and the bond breaks afterwards", "lowest_path_found": [{"point": "the reactants' complex", "molecules": "In₂H₁₃O₉F + H₂O₂", "free_energy_at_25_C_kJ_per_mol": {"ωB97M-V": -60.5, "PBE0-D3(BJ)": -49.6, "r²SCAN-D4": -76.1, "LC-ωPBE-D3(BJ)": -54.6, "ωB97M-V in C-PCM": -86.6}, "energy_without_thermal_terms_by_ωB97M-V_kJ_per_mol": -132.4, "centre": "In6", "centre's_charge": 1.59, "centre's_neighbours": [{"atoms": "In6–O5", "group": "OH(In), which leaves", "length_ang": 2.212, "bond_order": 0.33, "charge": -0.91, "hydrogen_bonds_accepted": 0}, {"atoms": "In6–O3", "group": "OH₂", "length_ang": 2.339, "bond_order": 0.23, "charge": -0.72, "hydrogen_bonds_accepted": 0, "angle_from_the_leaving_atom": 84}, {"atoms": "In6–O7", "group": "OH₂", "length_ang": 2.296, "bond_order": 0.26, "charge": -0.75, "hydrogen_bonds_accepted": 0, "angle_from_the_leaving_atom": 100}, {"atoms": "In6–O8", "group": "OH", "length_ang": 2.122, "bond_order": 0.45, "charge": -0.92, "hydrogen_bonds_accepted": 1, "angle_from_the_leaving_atom": 84}, {"atoms": "In6–F9", "group": "F", "length_ang": 2.085, "bond_order": 0.42, "charge": -0.73, "hydrogen_bonds_accepted": 0, "angle_from_the_leaving_atom": 170}, {"atoms": "In6–O14", "group": "OH", "length_ang": 2.116, "bond_order": 0.47, "charge": -0.92, "hydrogen_bonds_accepted": 1, "angle_from_the_leaving_atom": 85}], "imaginary_modes_counted_as_real_per_cm": ["28i"]}, {"point": "saddle 1", "what": "Between the two ends of its descents, In6–O11 forms.", "unstable_mode_per_cm": "88i", "that_mode_mostly_changes": ["In6–O11"], "free_energy_at_25_C_kJ_per_mol": {"ωB97M-V": -37.0, "PBE0-D3(BJ)": -30.3, "r²SCAN-D4": -52.4, "LC-ωPBE-D3(BJ)": -32.4, "ωB97M-V in C-PCM": -64.9}, "energy_without_thermal_terms_by_ωB97M-V_kJ_per_mol": -110.7, "centre": "In6", "centre's_charge": 1.6, "centre's_neighbours": [{"atoms": "In6–O5", "group": "OH(In), which leaves", "length_ang": 2.184, "bond_order": 0.36, "charge": -0.9, "hydrogen_bonds_accepted": 0}, {"atoms": "In6–O7", "group": "OH₂", "length_ang": 2.292, "bond_order": 0.28, "charge": -0.74, "hydrogen_bonds_accepted": 0, "angle_from_the_leaving_atom": 172}, {"atoms": "In6–O8", "group": "OH", "length_ang": 2.087, "bond_order": 0.5, "charge": -0.91, "hydrogen_bonds_accepted": 1, "angle_from_the_leaving_atom": 90}, {"atoms": "In6–F9", "group": "F", "length_ang": 2.06, "bond_order": 0.45, "charge": -0.72, "hydrogen_bonds_accepted": 0, "angle_from_the_leaving_atom": 97}, {"atoms": "In6–O11", "group": "OH(O)", "length_ang": 3.088, "bond_order": 0.07, "charge": -0.42, "hydrogen_bonds_accepted": 1, "angle_from_the_leaving_atom": 85}, {"atoms": "In6–O14", "group": "OH", "length_ang": 2.093, "bond_order": 0.49, "charge": -0.92, "hydrogen_bonds_accepted": 1, "angle_from_the_leaving_atom": 88}]}, {"point": "intermediate 1", "what": "an intermediate with the bond whole, and a new group other than water on the metal", "molecules": "In₂H₁₃O₁₀F + H₂O", "free_energy_at_25_C_kJ_per_mol": {"ωB97M-V": -58.8, "PBE0-D3(BJ)": -49.3, "r²SCAN-D4": -75.0, "LC-ωPBE-D3(BJ)": -53.6, "ωB97M-V in C-PCM": -87.2}, "energy_without_thermal_terms_by_ωB97M-V_kJ_per_mol": -127.1, "centre": "In6", "centre's_charge": 1.58, "centre's_neighbours": [{"atoms": "In6–O5", "group": "OH(In), which leaves", "length_ang": 2.188, "bond_order": 0.35, "charge": -0.9, "hydrogen_bonds_accepted": 0}, {"atoms": "In6–O7", "group": "OH₂", "length_ang": 2.332, "bond_order": 0.24, "charge": -0.71, "hydrogen_bonds_accepted": 0, "angle_from_the_leaving_atom": 178}, {"atoms": "In6–O8", "group": "OH", "length_ang": 2.103, "bond_order": 0.48, "charge": -0.92, "hydrogen_bonds_accepted": 1, "angle_from_the_leaving_atom": 88}, {"atoms": "In6–F9", "group": "F", "length_ang": 2.074, "bond_order": 0.43, "charge": -0.73, "hydrogen_bonds_accepted": 0, "angle_from_the_leaving_atom": 95}, {"atoms": "In6–O11", "group": "OH(O)", "length_ang": 2.407, "bond_order": 0.21, "charge": -0.42, "hydrogen_bonds_accepted": 0, "angle_from_the_leaving_atom": 97}, {"atoms": "In6–O14", "group": "OH", "length_ang": 2.122, "bond_order": 0.43, "charge": -0.89, "hydrogen_bonds_accepted": 2, "angle_from_the_leaving_atom": 91}]}, {"point": "saddle 2", "what": "Between the two ends of its descents, In6–O5 breaks.", "unstable_mode_per_cm": "91i", "that_mode_mostly_changes": ["O5–In6"], "free_energy_at_25_C_kJ_per_mol": {"ωB97M-V": -15.0, "PBE0-D3(BJ)": -13.6, "r²SCAN-D4": -36.4, "LC-ωPBE-D3(BJ)": -12.7, "ωB97M-V in C-PCM": -41.8}, "energy_without_thermal_terms_by_ωB97M-V_kJ_per_mol": -84.3, "centre": "In6", "centre's_charge": 1.62, "centre's_neighbours": [{"atoms": "In6–O5", "group": "OH(In), which leaves", "length_ang": 3.033, "bond_order": 0.07, "charge": -0.91, "hydrogen_bonds_accepted": 1}, {"atoms": "In6–O7", "group": "OH₂", "length_ang": 2.25, "bond_order": 0.29, "charge": -0.75, "hydrogen_bonds_accepted": 0, "angle_from_the_leaving_atom": 55}, {"atoms": "In6–O8", "group": "OH", "length_ang": 2.078, "bond_order": 0.52, "charge": -0.91, "hydrogen_bonds_accepted": 1, "angle_from_the_leaving_atom": 85}, {"atoms": "In6–F9", "group": "F", "length_ang": 2.05, "bond_order": 0.47, "charge": -0.71, "hydrogen_bonds_accepted": 0, "angle_from_the_leaving_atom": 156}, {"atoms": "In6–O11", "group": "OH(O)", "length_ang": 2.309, "bond_order": 0.27, "charge": -0.43, "hydrogen_bonds_accepted": 0, "angle_from_the_leaving_atom": 96}, {"atoms": "In6–O14", "group": "OH", "length_ang": 2.089, "bond_order": 0.48, "charge": -0.89, "hydrogen_bonds_accepted": 2, "angle_from_the_leaving_atom": 76}]}, {"point": "the products' complex", "molecules": "InH₈O₆F + InH₇O₅", "free_energy_at_25_C_kJ_per_mol": {"ωB97M-V": -33.8, "PBE0-D3(BJ)": -22.5, "r²SCAN-D4": -50.3, "LC-ωPBE-D3(BJ)": -26.8, "ωB97M-V in C-PCM": -59.0}, "energy_without_thermal_terms_by_ωB97M-V_kJ_per_mol": -101.4, "centre": "In6", "centre's_charge": 1.58, "centre's_neighbours": [{"atoms": "In6–O5", "group": "OH(In), which leaves", "length_ang": 4.079, "bond_order": 0, "charge": -0.92, "hydrogen_bonds_accepted": 1}, {"atoms": "In6–O7", "group": "OH", "length_ang": 2.081, "bond_order": 0.55, "charge": -1.02, "hydrogen_bonds_accepted": 0}, {"atoms": "In6–O8", "group": "OH₂", "length_ang": 2.282, "bond_order": 0.27, "charge": -0.75, "hydrogen_bonds_accepted": 0}, {"atoms": "In6–F9", "group": "F", "length_ang": 2.09, "bond_order": 0.42, "charge": -0.74, "hydrogen_bonds_accepted": 0}, {"atoms": "In6–O10", "group": "O(O)", "length_ang": 2.173, "bond_order": 0.4, "charge": -0.55, "hydrogen_bonds_accepted": 1}, {"atoms": "In6–O12", "group": "OH₂", "length_ang": 2.246, "bond_order": 0.29, "charge": -0.76, "hydrogen_bonds_accepted": 0}, {"atoms": "In6–O13", "group": "OH₂", "length_ang": 2.328, "bond_order": 0.24, "charge": -0.74, "hydrogen_bonds_accepted": 0}]}], "barrier": {"at_25_C_kJ_per_mol": {"ωB97M-V": 48.4, "PBE0-D3(BJ)": 37.6, "r²SCAN-D4": 43.5, "LC-ωPBE-D3(BJ)": 43.0, "ωB97M-V in C-PCM": 45.4}, "range_over_the_methods_kJ_per_mol": 10.8, "that_range_as_percent_of_ωB97M-V's_barrier": 22, "by_ωB97M-V_it_runs": "from intermediate 2, a side well that is reached more easily than that top, to saddle 2", "its_parts_by_ωB97M-V_kJ_per_mol": {"energy_in_a_vacuum": 21.2, "the_continuum": 25.5, "zero_point_energy": -2.8, "thermal_enthalpy": -4.1, "minus_T_times_entropy": 8.6}, "the_same_rise_by_the_structures'_B3LYP-D4_kJ_per_mol": 40.7}, "rates": [{"celsius": 25, "barrier_by_ωB97M-V_kJ_per_mol": 48.4, "log10_of_the_rate_per_second_with_1_mol_per_L_of_etchant": {"ωB97M-V": 4.3, "PBE0-D3(BJ)": 6.2, "r²SCAN-D4": 5.2, "LC-ωPBE-D3(BJ)": 5.3, "ωB97M-V in C-PCM": 4.8}}, {"celsius": 80, "barrier_by_ωB97M-V_kJ_per_mol": 49.9, "log10_of_the_rate_per_second_with_1_mol_per_L_of_etchant": {"ωB97M-V": 5.5, "PBE0-D3(BJ)": 7.1, "r²SCAN-D4": 6.2, "LC-ωPBE-D3(BJ)": 6.3, "ωB97M-V in C-PCM": 6.0}}], "another_path": {"mechanism": "binding first: the metal takes a new group, beside its waters or in place of one, and the bond breaks afterwards", "points": ["the reactants' complex", {"point": "saddle 3", "what": "Between the two ends of its descents, In6–O11 forms and H23 moves from O11 to O4.", "unstable_mode_per_cm": "105i", "that_mode_mostly_changes": ["In6–O11"], "free_energy_at_25_C_kJ_per_mol": {"ωB97M-V": -29.3, "PBE0-D3(BJ)": -14.7, "r²SCAN-D4": -47.6, "LC-ωPBE-D3(BJ)": -20.7, "ωB97M-V in C-PCM": -58.6}, "energy_without_thermal_terms_by_ωB97M-V_kJ_per_mol": -98.4, "centre": "In6", "centre's_charge": 1.63, "centre's_neighbours": [{"atoms": "In6–O5", "group": "OH(In), which leaves", "length_ang": 2.119, "bond_order": 0.43, "charge": -0.9, "hydrogen_bonds_accepted": 0}, {"atoms": "In6–O8", "group": "OH₂", "length_ang": 2.274, "bond_order": 0.27, "charge": -0.72, "hydrogen_bonds_accepted": 0, "angle_from_the_leaving_atom": 149}, {"atoms": "In6–F9", "group": "F", "length_ang": 2.046, "bond_order": 0.47, "charge": -0.71, "hydrogen_bonds_accepted": 0, "angle_from_the_leaving_atom": 111}, {"atoms": "In6–O11", "group": "OH(O)", "length_ang": 2.945, "bond_order": 0.08, "charge": -0.45, "hydrogen_bonds_accepted": 1, "angle_from_the_leaving_atom": 88}, {"atoms": "In6–O13", "group": "OH₂", "length_ang": 2.18, "bond_order": 0.36, "charge": -0.77, "hydrogen_bonds_accepted": 0, "angle_from_the_leaving_atom": 87}, {"atoms": "In6–O14", "group": "OH", "length_ang": 2.1, "bond_order": 0.49, "charge": -0.94, "hydrogen_bonds_accepted": 1, "angle_from_the_leaving_atom": 90}], "other_changing_bonds": [{"atoms": "O4–H23", "length_ang": 1.466, "bond_order": 0.22}, {"atoms": "O11–H23", "length_ang": 1.046, "bond_order": 0.62}]}, {"point": "intermediate 2", "what": "an intermediate with the bond whole, and a new group other than water on the metal", "molecules": "In₂H₁₃O₁₀F + H₂O", "free_energy_at_25_C_kJ_per_mol": {"ωB97M-V": -63.4, "PBE0-D3(BJ)": -51.2, "r²SCAN-D4": -79.9, "LC-ωPBE-D3(BJ)": -55.8, "ωB97M-V in C-PCM": -85.8}, "energy_without_thermal_terms_by_ωB97M-V_kJ_per_mol": -131.0, "centre": "In6", "centre's_charge": 1.58, "centre's_neighbours": [{"atoms": "In6–O5", "group": "OH(In), which leaves", "length_ang": 2.19, "bond_order": 0.35, "charge": -0.91, "hydrogen_bonds_accepted": 0}, {"atoms": "In6–O7", "group": "OH₂", "length_ang": 2.261, "bond_order": 0.29, "charge": -0.75, "hydrogen_bonds_accepted": 0, "angle_from_the_leaving_atom": 96}, {"atoms": "In6–O8", "group": "OH", "length_ang": 2.102, "bond_order": 0.48, "charge": -0.92, "hydrogen_bonds_accepted": 1, "angle_from_the_leaving_atom": 91}, {"atoms": "In6–F9", "group": "F", "length_ang": 2.114, "bond_order": 0.38, "charge": -0.7, "hydrogen_bonds_accepted": 1, "angle_from_the_leaving_atom": 169}, {"atoms": "In6–O11", "group": "O(O)", "length_ang": 2.167, "bond_order": 0.42, "charge": -0.58, "hydrogen_bonds_accepted": 1, "angle_from_the_leaving_atom": 86}, {"atoms": "In6–O14", "group": "OH₂", "length_ang": 2.321, "bond_order": 0.24, "charge": -0.71, "hydrogen_bonds_accepted": 0, "angle_from_the_leaving_atom": 88}], "imaginary_modes_counted_as_real_per_cm": ["17i"]}, {"point": "saddle 4", "what": "Between the two ends of its descents, In6–O5 breaks.", "unstable_mode_per_cm": "87i", "that_mode_mostly_changes": ["O5–In6"], "free_energy_at_25_C_kJ_per_mol": {"ωB97M-V": -14.0, "PBE0-D3(BJ)": -9.3, "r²SCAN-D4": -33.8, "LC-ωPBE-D3(BJ)": -8.5, "ωB97M-V in C-PCM": -41.4}, "energy_without_thermal_terms_by_ωB97M-V_kJ_per_mol": -85.8, "centre": "In6", "centre's_charge": 1.61, "centre's_neighbours": [{"atoms": "In6–O5", "group": "OH(In), which leaves", "length_ang": 3.05, "bond_order": 0.07, "charge": -0.91, "hydrogen_bonds_accepted": 1}, {"atoms": "In6–O7", "group": "OH₂", "length_ang": 2.212, "bond_order": 0.32, "charge": -0.76, "hydrogen_bonds_accepted": 0, "angle_from_the_leaving_atom": 97}, {"atoms": "In6–O8", "group": "OH", "length_ang": 2.086, "bond_order": 0.5, "charge": -0.91, "hydrogen_bonds_accepted": 1, "angle_from_the_leaving_atom": 84}, {"atoms": "In6–F9", "group": "F", "length_ang": 2.052, "bond_order": 0.46, "charge": -0.71, "hydrogen_bonds_accepted": 0, "angle_from_the_leaving_atom": 159}, {"atoms": "In6–O11", "group": "O(O)", "length_ang": 2.137, "bond_order": 0.45, "charge": -0.56, "hydrogen_bonds_accepted": 1, "angle_from_the_leaving_atom": 78}, {"atoms": "In6–O14", "group": "OH₂", "length_ang": 2.258, "bond_order": 0.28, "charge": -0.75, "hydrogen_bonds_accepted": 0, "angle_from_the_leaving_atom": 55}]}, "the products' complex"], "barrier_at_25_C_kJ_per_mol": {"ωB97M-V": 49.4, "PBE0-D3(BJ)": 41.9, "r²SCAN-D4": 46.1, "LC-ωPBE-D3(BJ)": 47.3, "ωB97M-V in C-PCM": 45.8}}, "net_reaction": {"about": "That bond's reaction with the neutral reagent, between separate molecules in the continuum with no explicit water, each at 1 mol/L but for water, which is pure. The form of [OH][In]([OH])(<-[OH2])[O][In]([OH])(<-[OH2])[F] that is used has OH(In) and OH(In)(In) in place of the named form's O(In)(In) and OH₂(In), since none was found that is clearly lower by ωB97M-V. Against eight measured equilibria, ωB97M-V's net reactions are 28 kJ/mol (109%) too favourable for the four in which HF replaces a borate's OH, and 6 (47%) off on average for the rest.", "smiles": "OO + [OH][In]([OH])(<-[OH2])[O][In]([OH])(<-[OH2])[F] >> O[O][In]([OH])(<-[OH2])[F] + [OH][In]([OH])([OH])<-[OH2]", "free_energy_at_25_C_kJ_per_mol": {"ωB97M-V": 49.5, "PBE0-D3(BJ)": 52.4, "r²SCAN-D4": 50.7, "LC-ωPBE-D3(BJ)": 53.0, "CCSD(T)": 48.8, "ωB97M-V in C-PCM": 54.6}, "energy_without_thermal_terms_by_ωB97M-V_kJ_per_mol": 69.5}, "other_saddles_or_held_points": {"about": "These are the structures' own B3LYP-D4 energies, with no thermal terms, above the reactants' complex. None is on the paths above.", "list": [{"between": ["intermediate 2", "intermediate 1"], "is_a_saddle": true, "energy_kJ_per_mol": 23.1, "changing_bonds_ang": ["O–H 1.15", "O–H 1.28"]}, {"between": ["intermediate 1", "an intermediate with the bond whole, and a new group other than water on the metal"], "is_a_saddle": true, "energy_kJ_per_mol": 54.4, "changing_bonds_ang": ["O–H 1.23", "O–H 1.42", "O–H 1.07", "O–H 1.20"]}, {"between": ["the products' complex", "an intermediate with the bond whole, and a new group other than water on the metal"], "is_a_saddle": true, "energy_kJ_per_mol": 56.5, "changing_bonds_ang": ["O–In 3.28"]}]}, "starts_in_the_search": 10293, "series": ["M(OH)F(H₂O)–OM(OH)₂(H₂O), in which what changes is the element M", "In(OH)F(H₂O)–OIn(OH)₂(H₂O) with each etchant"], "structures_ang": {"the separate cluster": ["O 1.362 -1.189 -1.980", "In 1.583 -0.942 0.025", "O 3.038 -1.439 1.338", "O -0.219 -1.883 0.859", "O 0.842 1.060 0.247", "In -1.129 1.409 -0.484", "O -1.725 3.348 -0.509", "O -2.070 -0.163 0.486", "F -0.717 0.744 -2.386", "H 0.657 -0.564 -2.248", "H 3.899 -1.431 0.889", "H -0.157 -2.095 1.805", "H -1.025 -1.245 0.742", "H -2.484 3.456 0.086", "H -2.840 -0.479 -0.012", "H 0.984 1.413 1.141"], "the reactants' complex": ["O -3.001 -0.640 -2.524", "In -1.373 -0.126 -1.395", "O 0.149 -1.742 3.214", "O 0.316 0.958 -1.991", "O -0.968 -0.548 0.635", "In 1.125 -0.838 1.291", "O 2.236 -0.020 -0.543", "O 0.952 -2.671 0.237", "F 2.950 -1.281 2.199", "O 0.717 3.105 -0.466", "O -0.198 2.842 0.620", "O -0.390 -2.096 -1.834", "O -2.325 1.803 -0.582", "O 0.955 1.112 2.095", "H -3.673 0.056 -2.457", "H 0.510 -2.613 3.451", "H -2.614 2.413 -1.280", "H 0.423 1.010 -2.953", "H 2.804 0.727 -0.295", "H 1.830 -3.015 0.012", "H -0.806 -1.888 3.099", "H 0.549 2.342 -1.095", "H 0.299 2.146 1.208", "H 1.554 0.362 -1.187", "H -1.029 -2.806 -2.003", "H 0.179 -2.393 -1.009", "H -1.395 0.105 1.209", "H 1.806 1.426 2.435", "H -1.584 2.269 -0.091"], "saddle 1": ["O -4.231 -0.629 -1.379", "In -2.236 -0.421 -0.990", "O -1.454 -2.535 -1.103", "O -0.764 0.116 -2.366", "O -1.600 -0.469 1.037", "In 0.517 -0.629 1.548", "O 2.787 -0.564 1.863", "O 0.757 -2.115 0.102", "F 0.265 -1.692 3.294", "O 0.266 2.349 -0.277", "O 0.983 1.240 -0.866", "O -2.385 1.850 -0.653", "O 3.604 0.990 -0.123", "O 0.485 1.394 2.080", "H -4.432 -1.564 -1.537", "H -0.537 -2.451 -0.635", "H -2.736 2.328 -1.423", "H -0.374 -0.674 -2.771", "H 3.197 -1.439 1.768", "H 1.487 -1.903 -0.500", "H -1.974 -3.166 -0.579", "H 0.330 2.090 0.715", "H 0.301 0.800 -1.497", "H 3.193 0.012 1.148", "H -1.440 2.149 -0.552", "H -2.000 0.258 1.539", "H 3.959 1.849 0.154", "H 1.334 1.652 2.471", "H 2.699 1.177 -0.466"], "intermediate 1": ["O -0.356 0.389 -2.318", "In -1.939 -0.191 -1.086", "O -2.414 1.952 -0.464", "O -3.865 -0.621 -1.639", "O -1.173 -0.458 0.874", "In 0.942 -0.937 1.165", "O 3.216 -1.399 1.405", "O 0.601 -2.750 0.157", "F 0.730 -1.588 3.122", "O 2.417 1.077 -0.839", "O 1.723 -0.183 -0.983", "O -1.300 -2.314 -1.476", "O -0.586 2.827 1.214", "O 1.395 1.102 1.536", "H -0.380 1.347 -2.463", "H -1.695 2.324 0.138", "H -2.006 -2.957 -1.306", "H -4.432 0.140 -1.443", "H 3.409 -2.347 1.505", "H 1.406 -3.054 -0.289", "H -2.491 2.565 -1.213", "H 2.147 1.312 0.104", "H 0.890 0.069 -1.554", "H 3.728 -1.114 0.630", "H -0.520 -2.554 -0.836", "H -1.416 0.290 1.441", "H 0.177 2.190 1.354", "H 1.971 1.215 2.306", "H -0.179 3.668 0.959"], "saddle 2": ["O -2.165 -0.807 -3.278", "In -0.942 -0.322 -1.697", "O -0.157 -2.426 -1.600", "O 1.016 0.353 -2.047", "O -1.485 -0.582 0.300", "In 1.234 -0.838 1.621", "O -0.677 -1.709 2.428", "O 1.517 -2.439 0.325", "F 2.552 -1.230 3.141", "O 2.547 1.695 0.333", "O 2.413 0.297 -0.008", "O -1.095 2.719 0.841", "O -1.615 1.869 -1.600", "O 0.655 1.120 2.060", "H -2.627 -0.013 -3.589", "H 0.302 -2.693 -2.412", "H -2.570 1.974 -1.736", "H 1.009 1.263 -2.381", "H -1.203 -1.415 1.608", "H 1.430 -3.268 0.820", "H 0.535 -2.481 -0.840", "H 1.853 1.769 1.052", "H 1.815 0.322 -0.906", "H -0.681 -2.681 2.433", "H -0.444 2.121 1.308", "H -0.703 3.605 0.875", "H -1.865 0.246 0.629", "H 0.773 1.314 3.002", "H -1.423 2.235 -0.681"], "the products' complex": ["O -0.482 -1.781 0.352", "In 0.056 -1.606 -1.668", "O 2.073 -0.797 -1.089", "O 0.728 -3.179 -2.800", "O -0.379 0.302 -2.368", "In 0.254 1.980 1.295", "O -1.231 3.417 1.542", "O -1.483 0.544 0.939", "F 1.851 3.254 1.735", "O 1.649 0.320 1.149", "O 1.300 -0.782 2.030", "O 0.551 2.195 -0.921", "O 0.057 1.108 3.444", "O -2.077 -2.305 -2.316", "H -1.036 -2.556 0.532", "H 2.737 -1.492 -0.957", "H -1.328 0.399 -2.540", "H 1.697 -3.193 -2.790", "H -0.814 4.280 1.684", "H -1.170 -0.391 0.709", "H -2.025 0.836 0.190", "H 1.958 -0.323 -0.179", "H 0.627 -1.283 1.479", "H 0.145 1.444 -1.499", "H 0.195 3.029 -1.264", "H 0.618 1.569 4.089", "H 0.502 0.241 3.267", "H -2.785 -1.959 -1.746", "H -2.187 -3.270 -2.302"], "saddle 3": ["O -3.158 -0.234 -1.755", "In -1.109 -0.269 -1.384", "O -0.589 -2.358 -1.192", "O 0.954 0.150 -1.641", "O -1.333 -0.230 0.816", "In 0.313 -0.549 2.113", "O -1.090 -0.227 -3.748", "O 2.547 -0.397 2.512", "F -0.216 -1.697 3.722", "O 1.028 2.419 0.610", "O 1.884 1.267 0.408", "O -1.047 2.075 -1.195", "O 0.817 -2.250 0.846", "O 0.137 1.420 2.822", "H -3.623 -0.325 -0.909", "H 2.794 0.263 1.829", "H -0.338 2.287 -0.533", "H 1.434 -0.683 -1.760", "H -0.372 0.321 -4.106", "H 3.063 -1.197 2.317", "H -1.373 -2.900 -1.015", "H 0.628 2.181 1.516", "H 1.500 0.812 -0.452", "H -1.907 0.126 -4.137", "H -1.868 2.437 -0.826", "H -1.798 0.576 1.088", "H 1.746 -2.260 0.564", "H 0.768 1.581 3.540", "H 0.207 -2.341 -0.048"], "intermediate 2": ["O 3.320 0.300 2.494", "In 1.450 0.227 1.667", "O 1.207 2.451 1.297", "O -0.378 0.093 2.661", "O 1.098 0.112 -0.427", "In -0.888 0.635 -1.185", "O -2.014 0.022 0.677", "O -0.726 2.565 -0.368", "F -2.726 0.845 -2.209", "O -2.300 -1.752 -2.388", "O -0.959 -1.404 -1.917", "O 1.479 -2.047 1.680", "O -0.528 -2.916 0.209", "O 0.118 1.343 -3.153", "H 3.633 1.218 2.484", "H 0.973 2.945 2.099", "H 1.368 -0.759 -0.759", "H -0.543 0.901 3.172", "H -2.318 -0.897 0.600", "H -0.570 3.221 -1.064", "H 0.422 2.574 0.633", "H -2.719 -0.863 -2.480", "H -0.426 -3.828 -0.100", "H -1.408 0.046 1.505", "H 0.741 -2.412 1.095", "H 2.306 -2.414 1.331", "H -0.694 -2.365 -0.617", "H 1.079 1.452 -3.060", "H 0.003 0.707 -3.879"], "saddle 4": ["O 3.299 0.207 2.429", "In 1.527 0.158 1.384", "O 1.719 2.325 0.782", "O -0.287 0.510 2.376", "O 1.473 -0.210 -0.671", "In -1.253 0.995 -1.322", "O -2.155 0.688 0.675", "O -0.394 2.746 -0.584", "F -2.801 1.713 -2.462", "O -2.848 -1.457 -1.021", "O -1.589 -1.090 -1.652", "O 1.155 -2.088 1.710", "O -0.162 -2.970 -0.412", "O 0.475 0.834 -2.767", "H 3.451 -0.659 2.835", "H 1.729 2.934 1.537", "H 1.326 -1.156 -0.826", "H -0.251 1.364 2.834", "H -2.618 -0.168 0.621", "H -0.164 3.324 -1.327", "H 0.875 2.550 0.234", "H -3.501 -1.282 -1.722", "H 0.359 -3.453 -1.071", "H -1.411 0.598 1.398", "H 0.630 -2.267 2.507", "H 0.635 -2.467 0.939", "H -0.646 -2.254 -0.913", "H 1.076 0.417 -2.057", "H 0.350 0.159 -3.454"]}, "run_times": ["search by a learned potential (OrbMol-v2) plus a model of solvation (29 atoms): 768 s on 32 vCPUs (Intel Xeon).", "convergence of saddles, with the descents to their ends, by B3LYP-D4 in C-PCM water, in PySCF, 10 runs (29 atoms): 675 to 1,315 s each on 16 vCPUs (AMD EPYC, Intel Xeon).", "relaxation of the lowest candidates by B3LYP-D4 in C-PCM water, in PySCF, 8 runs (29 atoms): 508 to 854 s each on 16 vCPUs (AMD EPYC, Intel Xeon).", "search by a learned potential (OrbMol-v2) plus a model of solvation, 7 runs (13 to 29 atoms): 52 to 1,895 s each on 16 vCPUs (AMD EPYC, Intel Xeon).", "vibrations by B3LYP-D4 in C-PCM water, in PySCF, 8 runs (29 atoms): 761 to 1,360 s each on 32 vCPUs (AMD EPYC, Intel Xeon).", "def2-TZVPD single points in PySCF, in four functionals in SMD water, and in ωB97M-V also in C-PCM and a vacuum, 17 runs (29 atoms): 846 to 1,691 s each on 8 vCPUs (AMD EPYC, Intel Xeon).", "relaxation of the lowest candidates by B3LYP-D4 in C-PCM water, in PySCF, 2 runs (16 atoms): 191 to 359 s each on 8 vCPUs (AMD EPYC).", "vibrations by B3LYP-D4 in C-PCM water, in PySCF, 2 runs (16 atoms): 294 to 314 s each on 16 vCPUs (AMD EPYC).", "def2-TZVPD single points in PySCF, in four functionals in SMD water, and in ωB97M-V also in C-PCM and a vacuum, 6 runs (4 to 16 atoms): 22 to 445 s each on 4 vCPUs (AMD EPYC, Intel Xeon).", "relaxation of the lowest candidates by B3LYP-D4 in C-PCM water, in PySCF, 4 runs (4 to 13 atoms): 19 to 154 s each on 4 vCPUs (AMD EPYC, Intel Xeon).", "vibrations by B3LYP-D4 in C-PCM water, in PySCF, 4 runs (4 to 13 atoms): 13 to 196 s each on 4 vCPUs (AMD EPYC, Intel Xeon).", "search by a learned potential (OrbMol-v2) plus a model of solvation, 3 runs (4 to 10 atoms): 60 to 276 s each on 4 vCPUs (AMD EPYC)."]}